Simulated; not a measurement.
{"formula": "Rb4AuI2Br", "space_group": "P2/m", "property": "Mössbauer parameters", "of": {"nucleus": "197Au"}, "method": {"name": "r²SCAN+rVV10", "program": "dft", "known_error": "Those of linear gold(I) were 11 to 38% too small, and those of square-planar gold(III) up to 1.9 mm/s off, most of all where the measured one is near zero."}, "notes": ["Spin–orbit coupling is left out, which can move the gradients at and beside Au and I. In our tests it moved some heavy elements' by next to nothing, and Bi's in Bi₂Se₃ by over half.", "The line was fitted to shifts from −1.47 to +2.45 mm/s, so one outside that range may be further off.", "The remaining notes are on the crystal's structure and ground state.", "In our tests on compounds of Rh, Ir, Pd, Pt or Au with oxygen or a halogen, the gap in r²SCAN+rVV10 was typically 30 to 50% narrower than HSE06's, which may itself be too wide.", "With spin–orbit coupling a gap in r²SCAN+rVV10 is usually too narrow, so it needn't be nearer the real one than the gap without."], "structure": {"cell": {"a": 8.683, "b": 5.002, "c": 8.655, "beta": 109.45}, "sites": [["Rb", "2m", 0.2569, 0, 0.7673], ["Rb", "2n", 0.2459, 0.5, 0.2337], ["Au", "1a", 0, 0, 0], ["I", "1f", 0, 0.5, 0.5], ["I", "1g", 0.5, 0, 0.5], ["Br", "1e", 0.5, 0.5, 0]], "relaxed_in": "r²SCAN+rVV10", "starting_structure": "a calculated one from the Alexandria database"}, "values": {"sites": {"Au": {"isomer_shift_mm_per_s": null, "quadrupole_splitting_mm_per_s": -0.18, "Vzz_1e21_V_per_m2": -1.69, "asymmetry": 0.22, "Vzz_axis": "at 54° to its shortest bond (to Rb)"}}}, "ground_state": {"method": "r²SCAN+rVV10", "program": "dft", "energy_above_hull_meV_per_atom": 35, "magnetic_order": "none"}, "notes_on_the_results": {"notes": ["The parameters are for atoms at rest. Velocities are for the γ ray of 77.3 keV. The splitting has the sign of eQVzz, for the ground level's tabulated quadrupole moment Q of +547 mb (Stone, IAEA, INDC(NDS)-0833, 2021).", "At Au the isomer shift comes out as +8.53 mm/s.", "By Löwdin's projections in the DFT code, Au's d orbitals hold 9.97 electrons, and dxy + dx²−y² − (dxz + dyz)/2 − dz² is 0.00, with z along the axis of Vzz. These counts move charge from anions to cations, so they compare only between sites with like neighbours, and to about 0.03 electron. A positive imbalance makes Vzz more positive, but uneven p orbitals, which aren't counted, often outweigh it.", "The isomer shift is against a source in Pt, from the density at the nucleus by a straight line that is fitted to the measured shifts of 12 sites. It misses those by nearly a fifth of their range, so the shift isn't given as a value."]}, "run_times": {"this_property": ["r²SCAN+rVV10 single point with electric field gradients (8 atoms, 120 k-points): 18 s on 4 vCPUs (Intel Xeon).", "r²SCAN+rVV10 single point (8 atoms, 120 k-points): 31 s on 4 vCPUs (AMD EPYC).", "Together these used 3.3 vCPU-minutes."]}}